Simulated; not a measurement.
{"material": "amorphous Ge₄₂Si₁₄Te₂₇Se₁₇", "nominal_atomic_percent": {"Ge": 42.0, "Se": 17.0, "Si": 14.0, "Te": 27.0}, "how_its_cells_were_made": "A learned potential (a NEP) cooled 6 melts of about 100 atoms (starting temperature 1200 K) at 0.7 K/ps, under 0.3 GPa, and another, PET-MAD, annealed them. VASP, in r²SCAN+rVV10 without spin, then relaxed each glass's atoms and volume at 0 K. The melts were cooled under a load, which was chosen to bring six trial glasses near their measured densities. So fast a quench leaves more disorder than a real glass has, and the composition may really crystallise or unmix.", "cell": "Number 1 of 6. One cell's values scatter about the glass's.", "atoms_in_the_cell": {"Ge": 42, "Se": 17, "Si": 14, "Te": 27}, "structure": {"method": "A learned potential's quench, last relaxed in r²SCAN+rVV10 by our DFT code.", "cubic_cell_side_angstrom": 14.193, "positions_angstrom": {"Ge": [[10.73, 3.2, 7.35], [0.38, 2.81, 7.25], [4.03, 6.97, 12.32], [10.09, 12.5, 10.07], [0.05, 13.56, 12.26], [1.85, 0.91, 12.89], [0.14, 0.5, 6.31], [2.66, 13.7, 9.4], [2.7, 9.49, 3.22], [2.86, 1.76, 10.62], [5.32, 6.31, 0.26], [5.95, 0.44, 1.28], [0.95, 7.58, 0.8], [0.24, 10.96, 7.44], [8.34, 0.2, 0.69], [0.88, 11.32, 3.25], [5.08, 12.49, 0.27], [2.53, 11.4, 10.2], [5.96, 1.76, 7.95], [4.49, 7.29, 9.9], [10.38, 7.71, 5.4], [13.32, 0.21, 10.11], [11.83, 7.91, 1.65], [2.64, 7.77, 8.35], [12.74, 4.29, 6.4], [13.76, 1.66, 2.89], [2.22, 10.41, 13.66], [2.03, 1.52, 2.98], [0.71, 11.24, 11.85], [2.39, 0.74, 5.33], [12.95, 9.83, 11.26], [12.45, 7.38, 12.22], [13.71, 10.23, 5.12], [6.53, 10.48, 7.74], [4.09, 8.84, 5.15], [7.79, 3.55, 0.12], [10.99, 0.57, 9.46], [9.74, 4.18, 3.42], [8.19, 11.48, 3.05], [5.89, 9.27, 9.8], [11.25, 10.02, 4.92], [0.45, 13.31, 8.27]], "Se": [[9.92, 1.08, 2.28], [12.8, 13.53, 0.0], [6.96, 5.28, 12.6], [5.64, 5.33, 9.14], [10.89, 6.95, 9.73], [0.37, 2.74, 13.54], [13.5, 5.97, 0.82], [7.84, 0.19, 7.3], [6.14, 8.01, 4.22], [9.84, 6.82, 3.28], [4.99, 2.33, 0.13], [5.73, 1.33, 3.53], [10.69, 8.19, 13.69], [3.5, 6.84, 6.3], [3.02, 7.45, 1.98], [3.31, 4.62, 12.0], [11.31, 0.88, 7.1]], "Si": [[10.83, 2.22, 0.44], [12.72, 7.64, 8.43], [6.75, 12.83, 8.51], [13.06, 1.54, 0.57], [12.79, 9.95, 8.85], [10.59, 10.72, 8.51], [5.4, 4.27, 11.16], [4.66, 13.86, 8.15], [9.46, 8.71, 9.12], [6.72, 9.54, 2.6], [5.1, 3.15, 2.29], [4.27, 10.59, 6.78], [2.4, 10.15, 8.17], [12.38, 6.68, 6.35]], "Te": [[14.08, 10.01, 1.08], [9.9, 11.73, 6.3], [6.92, 4.88, 2.45], [5.91, 1.82, 10.76], [7.94, 11.8, 0.34], [7.03, 8.37, 0.41], [2.99, 2.86, 6.79], [4.64, 10.74, 11.61], [1.62, 8.01, 12.47], [4.71, 11.19, 2.63], [10.69, 10.67, 2.49], [9.53, 1.11, 12.73], [0.02, 2.68, 9.86], [2.41, 13.9, 1.08], [10.1, 3.02, 9.91], [8.02, 8.71, 11.16], [14.14, 7.61, 4.81], [4.4, 13.0, 5.73], [8.72, 4.01, 6.03], [12.85, 4.04, 3.78], [7.63, 12.68, 10.85], [10.99, 11.32, 12.18], [10.34, 4.65, 0.24], [12.92, 13.81, 4.29], [2.78, 4.0, 2.76], [8.06, 8.07, 7.07], [0.58, 6.39, 9.24]]}}, "density": {"method": "The volume that VASP's r²SCAN+rVV10 gave after the learned potential's quench.", "known_error": "It was about 4% under the measured density in 32 chalcogenide glasses and films.", "g_per_cm3": 4.78}, "thermal_conductivity": {"method": "Calculated by the harmonic theory of Allen and Feldman, in r²SCAN+rVV10 without spin, by our plane-wave PAW DFT code. That relaxed the cell's atoms again at its volume, to 0.003 eV/Å, and found its force constants by perturbation theory, at 300 eV and Γ. They were interpolated to 4×4×4 wavevectors. The long-ranged forces of the Born charges are left out in this cell, where the filled and empty levels at that k-point, which may be a defect's, lie within 0.5 eV, and the levels there are smeared by 0.05 eV. A mode's diffusivity sums its couplings to the others by the heat flux, and we gave that sum's delta function a Gaussian's standard deviation of 0.42 meV, which is four spacings of the lower half of the modes. The modes have Bose–Einstein statistics, and the structure is frozen at every temperature. Anharmonicity, the long free paths of sound waves, any electrons' heat and a film's interfaces are left out.", "known_error": "It usually reads low, and it failed its check on changes. For about 35 chalcogenide glasses and films at room temperature, it gave a median of about 0.75 of the measured value, and 0.6 to 1.15 for eight in ten. Most bulk selenides read about 0.7, as did Ge₂Sb₂Te₅, the best-measured film, while one laboratory's films and two Te-rich glasses mostly read high. It followed the changes among bulk Ge–Ga–Se glasses, but among like tellurides it did worse than assuming none. Other temperatures are unchecked, and many such glasses soften or crystallise below 600 K.", "at_300_k_w_per_m_k": 0.172, "along_x_y_and_z_at_300_k_w_per_m_k": [0.188, 0.158, 0.169], "by_temperature_w_per_m_k": {"100 K": 0.156, "150 K": 0.165, "200 K": 0.169, "250 K": 0.171, "300 K": 0.172, "400 K": 0.173, "500 K": 0.174, "600 K": 0.174}}, "run_times": ["r²SCAN+rVV10 relaxation, perturbation theory and Allen–Feldman sums in our DFT code (100 atoms): 781 s on 16 vCPUs (AMD EPYC)."]}